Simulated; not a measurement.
{"formula": "RbLiP2O6", "space_group": "Fdd2", "property": "band gap", "method": {"name": "HSE06, without phonons or spin–orbit coupling, but for the values that name the coupling", "program": "dft"}, "structure": {"cell": {"a": 18.474, "b": 19.194, "c": 13.001}, "sites": [["Rb", "16b", 0.0034, 0.1294, 0], ["Rb", "16b", 0.12, 0.2735, 0.7664], ["Li", "16b", 0.0226, 0.0908, 0.2735], ["Li", "16b", 0.1022, 0.0116, 0.7971], ["P", "16b", 0.0143, 0.3431, 0.9883], ["P", "16b", 0.0202, 0.3868, 0.2079], ["P", "16b", 0.0808, 0.2479, 0.2477], ["P", "16b", 0.1199, 0.4732, 0.7147], ["O", "16b", 0.0164, 0.304, 0.2285], ["O", "16b", 0.025, 0.3893, 0.8983], ["O", "16b", 0.0348, 0.391, 0.0857], ["O", "16b", 0.0487, 0.1792, 0.2235], ["O", "16b", 0.0512, 0.2743, 0.9937], ["O", "16b", 0.0532, 0.0855, 0.7292], ["O", "16b", 0.057, 0.4319, 0.6778], ["O", "16b", 0.0714, 0.1682, 0.5085], ["O", "16b", 0.0844, 0.4174, 0.2594], ["O", "16b", 0.0875, 0.259, 0.3704], ["O", "16b", 0.1013, 0.0201, 0.9461], ["O", "16b", 0.1086, 0.0296, 0.2916]], "relaxed_in": "r²SCAN", "starting_structure": "a measured one from the Crystallography Open Database"}, "values": {"band_gap_eV": 7.19, "gap_type": "direct", "valence_top_at": "Γ", "conduction_bottom_at": "Γ", "least_direct_gap_eV": 7.19, "band_gap_with_spin_orbit_eV": 7.19}, "ground_state": {"method": "r²SCAN", "program": "dft", "energy_above_hull_meV_per_atom": 0, "band_gap_eV": 6.07, "magnetic_order": "none"}, "notes_on_the_results": {"notes": ["Spin–orbit coupling doesn't change the gap in r²SCAN on this structure, and so is taken not to change HSE06's."], "on_the_method": {"known_error": "In our tests on 19 crystals other than halides to which it gave over 6 eV, HSE06 missed the measured gap, mostly an edge of absorption, by 0.65 eV on average, and was usually too narrow."}}, "run_times": {"this_property": ["HSE06 single point with band energies (80 atoms, 4 k-points, bands at 3 k-points): 1.7 min on 32 vCPUs (Intel Xeon).", "r²SCAN+SOC single point with band energies (80 atoms, 2×2×2 k-mesh, with a search for the band edges over many further k-points): 5.6 min on 16 vCPUs (AMD EPYC).", "Together these used 2.4 vCPU-hours.", "Of these, the runs added for a study of the band edges with spin–orbit coupling (methods run: r²SCAN+SOC) used 89 vCPU-minutes.", "A calculation may also rest on runs that weren't added for it."]}}